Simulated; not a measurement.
{"formula": "MoP", "space_group": "P-6m2", "property": "core-level shift in X-ray photoemission", "of": {"line": "P 2p", "reference": "CoP, in space group 62"}, "method": {"name": "r²SCAN without spin–orbit coupling, with a core electron lifted to the Fermi level on one atom in a supercell of 54 atoms, and the valence electrons relaxed (ΔSCF). Our own script subtracts the reference crystal's result", "program": "VASP 6.6.1", "known_error": "In our tests on 43 lines of metals it missed the measured shifts by 0.3 eV on average, and Pd's and Pt's in intermetallics were about 0.6 too high."}, "notes": ["A positive shift is a higher binding energy than the reference's. The initial-state part is from the level's depth in the ground state, and the screening part is positive where the hole is screened less well than in the reference. Satellites, vibrations and surfaces are left out.", "The level's depth is from the crystal's own cell, and the screening part from two runs of the supercell with the same settings, with the hole and without. There the hole's atom is a species of its own, and the others may have softer PAW files.", "The reference was calculated at its measured structure."], "values": {"binding_energy_from_the_fermi_level_eV": 128.98, "binding_energy_shift_eV": -0.52, "initial_state_part_eV": -0.74, "screening_part_eV": 0.22, "counted_from": "the Fermi level", "reference_counted_from": "the Fermi level"}, "structure": {"cell": {"a": 3.235, "c": 3.182}, "sites": [["Mo", "1a", 0, 0, 0], ["P", "1d", "1/3", "2/3", 0.5]], "relaxed_in": "r²SCAN", "starting_structure": "a measured one from the Crystallography Open Database"}, "ground_state": {"method": "r²SCAN", "program": "our DFT code", "energy_above_hull_meV_per_atom": 0, "magnetic_order": "none"}, "run_times": {"this_property": ["VASP, r²SCAN ground state with its core levels, 2 runs: 24 s (2 atoms, 21×21×21 k-mesh) and 2.0 min (8 atoms, 924 k-points) on 16 vCPUs (AMD EPYC).", "VASP, r²SCAN ΔSCF core-level binding energy from a ground state and a core-hole run, 2 runs: 8.9 min (54 atoms, 4×4×4 k-mesh) and 20 min (64 atoms, 3×3×3 k-mesh) on 16 vCPUs (Intel Xeon).", "Together these used 8.4 vCPU-hours.", "Its runs, timed or not, include those on its reference."]}}